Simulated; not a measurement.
{"formula": "MgNiFe4O8", "space_group": "C2/m", "property": "phonon spectrum", "method": {"name": "harmonic phonons by finite displacements in r²SCAN+U", "program": "The DFT code for the forces and phonopy 4.13 for the interpolation, with our own scripts for the force constants and sums", "known_error": "In our tests of r²SCAN on magnetic insulators, mostly with a U, the highest optical frequency at Γ, without any longitudinal shift, was typically 1% from the measured one and at worst 35% (17 crystals), and the entropy, which lacks the spins' part, up to 22% too low (4)."}, "notes": ["The force constants are from frozen waves at 6 distinct wavevectors, on a superlattice that is at least 11 Å across.", "The LO–TO splitting is from Born charges and ε∞ found by perturbation theory with PBEsol+U, on the crystal as relaxed in PBEsol+U, with a U of 3.5 eV on Fe and 6.2 eV on Ni, so the longitudinal modes and the highest frequency are less sure than the rest.", "The sums over the modes are given whether or not the crystal survives to each temperature, and leave out anharmonicity, thermal expansion and the spins' part.", "The forces are those of its calculated ferrimagnetic order at 0 K.", "An instability between the calculated wavevectors could be missed, as could a weak one to a uniform strain.", "The Debye temperature is that of a Debye spectrum with the same mean frequency, and can lie far from the usual one, which rests on the sound waves.", "The dispersion's lines are in the reciprocal axes of the conventional cell, and run from Γ up to the wave that doubles the primitive cell. A point with * is interpolated, which is least sure for the lowest branches, and can make a real mode imaginary. At ζ = 0 the longitudinal modes have their shift for that direction.", "Wavevectors q are in the reciprocal axes of the conventional cell.", "The remaining notes are on the crystal's structure and ground state.", "In our tests on oxides, the gap in r²SCAN with a U missed measured ones by 0.5 eV on average, and was about as often too wide as too narrow.", "r²SCAN+U can choose the wrong magnetic order, or give one to a crystal that really has none."], "structure": {"cell": {"a": 10.187, "b": 5.934, "c": 5.905, "beta": 124.88}, "sites": [["Mg", "2a", 0, 0, 0], ["Ni", "2c", 0, 0, 0.5], ["Fe", "4f", 0.25, 0.25, 0.5], ["Fe", "4i", 0.3799, 0, 0.1308], ["O", "4i", 0.2472, 0, 0.2627], ["O", "4i", 0.2486, 0, 0.7366], ["O", "8j", 0.0107, 0.2413, 0.2612]], "relaxed_in": "r²SCAN+U (U = 2.4 eV on Ni and 2.5 eV on Fe)", "starting_structure": "a calculated one from the Materials Project"}, "values": {"has_imaginary_modes": false, "highest_frequency_cm-1": 711, "optical_frequencies_at_gamma_cm-1": [148, 155, 169, 184, 195, 209, 215, 218, 219, 248, 257, 319, 323, 332, 336, 338, 344, 352, 365, 374, 381, 396, 404, 404, 410, 453, 470, 481, 484, 489, 489, 534, 548, 556, 567, 577, 606, 682, 702], "frequencies_at_zone_boundary_cm-1": {"q = (0, 0, 1/2)": [102, 105, 142, 150, 152, 164, 184, 198, 207, 210, 241, 252, 302, 310, 322, 332, 333, 337, 339, 345, 352, 358, 362, 364, 398, 404, 404, 416, 465, 471, 471, 482, 487, 491, 540, 564, 568, 600, 602, 637, 692, 711], "q = (1, 0, 1/2)": [107, 108, 137, 137, 150, 182, 194, 200, 214, 235, 237, 253, 260, 270, 282, 326, 339, 341, 342, 350, 367, 375, 384, 386, 392, 394, 401, 435, 456, 478, 478, 483, 483, 498, 537, 558, 563, 602, 625, 632, 692, 700], "q = (1/2, 1/2, 0)": [112, 118, 125, 130, 158, 185, 189, 209, 216, 239, 248, 254, 275, 291, 302, 318, 320, 334, 345, 354, 357, 378, 378, 384, 394, 395, 409, 434, 451, 463, 470, 474, 481, 524, 537, 546, 560, 572, 644, 657, 690, 695], "q = (1, 0, 0)": [130, 133, 145, 150, 172, 184, 197, 199, 218, 236, 241, 244, 260, 302, 306, 320, 331, 334, 337, 347, 350, 371, 387, 401, 403, 414, 429, 432, 435, 448, 468, 485, 495, 499, 538, 540, 556, 600, 652, 653, 662, 697], "q = (1/2, 1/2, 1/2)": [136, 136, 139, 153, 189, 193, 200, 205, 213, 230, 236, 249, 253, 290, 302, 310, 330, 341, 342, 358, 359, 382, 386, 389, 393, 412, 420, 431, 440, 453, 474, 486, 492, 496, 545, 547, 564, 565, 657, 658, 673, 686]}, "dispersion_cm-1": {"(ζ, 0, 0)": {"ζ = 0": [0, 0, 0, 148, 155, 170, 184, 196, 209, 215, 218, 219, 248, 261, 319, 323, 332, 336, 338, 344, 355, 369, 374, 390, 404, 404, 410, 436, 461, 470, 481, 484, 489, 492, 535, 556, 567, 577, 606, 662, 695, 702], "ζ = 1/2*": [88, 92, 145, 153, 163, 163, 185, 189, 207, 213, 219, 240, 245, 293, 321, 334, 337, 338, 341, 358, 359, 367, 370, 387, 393, 404, 417, 423, 460, 469, 472, 475, 491, 493, 535, 552, 563, 603, 606, 657, 687, 705], "ζ = 1": [130, 133, 145, 150, 172, 184, 197, 199, 218, 236, 241, 244, 260, 302, 306, 320, 331, 334, 337, 347, 350, 371, 387, 401, 403, 414, 429, 432, 435, 448, 468, 485, 495, 499, 538, 540, 556, 600, 652, 653, 662, 697]}, "(0, ζ, 0)": {"ζ = 0": [0, 0, 0, 149, 159, 169, 186, 195, 209, 215, 218, 219, 248, 257, 319, 323, 332, 336, 344, 352, 365, 374, 381, 396, 399, 404, 409, 448, 453, 470, 483, 484, 489, 489, 534, 548, 556, 577, 606, 675, 682, 702], "ζ = 1/2*": [97, 119, 138, 162, 164, 186, 196, 198, 216, 222, 223, 255, 266, 294, 298, 319, 343, 345, 349, 349, 363, 368, 371, 376, 385, 394, 428, 431, 457, 470, 470, 472, 491, 519, 535, 546, 558, 564, 649, 672, 673, 691], "ζ = 1": [130, 133, 145, 150, 172, 184, 197, 199, 218, 236, 241, 244, 260, 302, 306, 320, 331, 334, 337, 347, 350, 371, 387, 401, 403, 414, 429, 432, 435, 448, 468, 485, 495, 499, 538, 540, 556, 600, 652, 653, 662, 697]}, "(0, 0, ζ)": {"ζ = 0": [0, 0, 0, 148, 155, 171, 184, 196, 209, 215, 219, 219, 248, 259, 319, 323, 332, 336, 338, 344, 352, 366, 374, 384, 402, 404, 410, 428, 469, 470, 481, 484, 489, 490, 543, 556, 567, 577, 606, 660, 691, 702], "ζ = 1/4*": [64, 66, 135, 145, 160, 173, 183, 194, 194, 201, 213, 245, 272, 282, 327, 329, 337, 340, 344, 353, 357, 361, 365, 372, 392, 400, 411, 419, 469, 472, 472, 481, 488, 490, 542, 566, 569, 583, 603, 651, 691, 707], "ζ = 1/2": [102, 105, 142, 150, 152, 164, 184, 198, 207, 210, 241, 252, 302, 310, 322, 332, 333, 337, 339, 345, 352, 358, 362, 364, 398, 404, 404, 416, 465, 471, 471, 482, 487, 491, 540, 564, 568, 600, 602, 637, 692, 711]}}, "density_of_states": {"bin_width_cm-1": 40, "percent_of_modes": [0, 1, 2, 7, 9, 7, 5, 4, 13, 12, 6, 8, 6, 5, 4, 2, 5, 3]}, "mean_frequency_cm-1": 372, "mean_frequency_by_element_cm-1": {"Mg": 347, "Ni": 233, "Fe": 260, "O": 448}, "debye_temperature_of_the_mean_frequency_K": 713, "widest_gap_cm-1": 10, "branch_groups": [{"branches": 34, "range_cm-1": [0, 524], "kinetic_energy_percent": {"O": 50, "Fe": 33}}, {"branches": 8, "range_cm-1": [534, 711], "kinetic_energy_percent": {"O": 89}}], "zero_point_energy_meV_per_atom": 69.1, "vibrational_free_energy_meV_per_atom": {"50 K": 69, "100 K": 68, "200 K": 62, "298 K": 48, "600 K": -29, "1000 K": -186}, "vibrational_entropy_J_per_K_mol_atoms": {"50 K": 0.5, "100 K": 2.8, "200 K": 9.8, "298 K": 16.5, "600 K": 31.5, "1000 K": 43.6}, "isochoric_heat_capacity_J_per_K_mol_atoms": {"50 K": 1.4, "100 K": 6.1, "200 K": 14.5, "298 K": 18.9, "600 K": 23.1, "1000 K": 24.3}, "isochoric_specific_heat_at_298_K_J_per_g_K": 0.609, "mean_on_site_force_constant_N_per_m": {"Mg": 189, "Ni": 218, "Fe": 276, "O": 207}, "rms_displacement_along_one_axis_at_298_K_Å": {"Mg": 0.069, "Ni": 0.064, "Fe": 0.063, "O": 0.07}, "rms_displacement_along_one_axis_at_0_K_Å": {"Mg": 0.048, "Ni": 0.038, "Fe": 0.038, "O": 0.052}, "rms_displacement_by_axis_at_298_K_Å": {"Mg": {"a": 0.074, "b": 0.071, "c": 0.068}, "Ni": {"a": 0.06, "b": 0.065, "c": 0.062}, "Fe": {"a": 0.064, "b": 0.062, "c": 0.065}, "O": {"a": 0.07, "b": 0.07, "c": 0.07}}}, "ground_state": {"method": "r²SCAN+U", "program": "dft", "energy_above_hull_meV_per_atom": 1, "magnetic_order": "ferrimagnetic"}, "notes_on_the_results": {"notes": ["The optical frequencies at Γ are without the shift of the longitudinal modes, which takes none above the highest.", "The zone's boundary is listed only where a wave doubles the cell. The softest mode there has 56% of its kinetic energy on Fe, 25% on O and 19% on Ni, and moves the atoms mostly along a."]}, "run_times": {"this_property": ["r²SCAN+U single point, 119 runs (spin-polarised): from 16 s (14 atoms, 192 k-points) to 71 s (28 atoms, 96 k-points) on 16 vCPUs (AMD EPYC), summing to 90 min.", "PBEsol+U single point (14 atoms, 4×4×4 k-mesh, spin-polarised): 12 s on 4 vCPUs (AMD EPYC).", "PBEsol+U single point (14 atoms, 294 k-points, spin-polarised): 11 s on 16 vCPUs (AMD EPYC).", "PBEsol+U relaxation (14 atoms, 4×4×4 k-mesh, spin-polarised, 5 steps): 9 s on 16 vCPUs (AMD EPYC).", "PBEsol+U single point with band energies, 2 runs (14 atoms, 294 k-points, spin-polarised): 12 s (bands at 5 k-points) and 19 s (bands at 135 k-points) on 16 vCPUs (AMD EPYC).", "PBEsol+U DFPT permittivity and Born charges with their ground state (14 atoms, 5×5×5 k-mesh, further k-points of its own for the field's response, spin-polarised): 46 s on 16 vCPUs (AMD EPYC).", "phonopy, phonon spectrum and thermal properties from given force constants (14 atoms): 14 s on 4 vCPUs (Intel Xeon).", "phonopy, phonon density of states from given force constants (14 atoms): 7 s on 4 vCPUs (Intel Xeon).", "phonopy, phonon dispersion from given force constants (14 atoms): 2 s on 4 vCPUs (Intel Xeon).", "Together these used 25 vCPU-hours."]}}